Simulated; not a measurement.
{"formula": "BaFeP", "space_group": "P4/nmm", "property": "magnetic ground state among collinear orders", "method": {"name": "r²SCAN+rVV10", "program": "dft", "known_error": "On metals of V to Ni other than oxides and halides in our tests, it told rightly whether a magnet has a net moment or is an antiferromagnet in 82 of 96, made strong magnets' net moments 14% too large on average, and gave moments to 13 of 22 that have no magnetic order. Its competing phases and elements may have used any of our builds. Put on one zero, their energies agreed within 0.13 meV per atom in nine of ten, but about one magnetic run in fifty ended in another state."}, "notes": ["The moments are spins alone, and a site's is that within a sphere whose radius is about 0.4 of its atom's shortest bond.", "r²SCAN puts the magnetic metals Cr, Fe and Co too low in energy beside many of their compounds, so one that has been made can seem unstable, most of all where that element is among its competing phases.", "Plain r²SCAN's moments in the antiferromagnetic metals that we tested were about right where the measured ones are large, but 1 to 2 μB too high where those are about 2 μB or less. Plain r²SCAN also gives moments, small or large, to many metals that have no magnetic order.", "In square sheets of Fe in tetrahedra, r²SCAN gives moments that are too large, and often a gap. Real crystals with such sheets are mostly metals, with smaller moments or, as in FeSe and LiFeAs, no magnetic order."], "caution": "Some of these results are doubtful; see the notes after them.", "structure": {"origin_choice": 2, "cell": {"a": 3.913, "c": 10.046}, "sites": [["Ba", "2c", 0.25, 0.25, 0.2893], ["Fe", "2a", 0.75, 0.25, 0], ["P", "2c", 0.25, 0.25, 0.8763]], "relaxed_in": "r²SCAN+rVV10", "starting_structure": "a calculated one from the Alexandria database"}, "values": {"magnetic_order": "antiferromagnetic", "kind_of_order_is_decided_in_this_method": true, "net_moment_μB_per_formula_unit": 0.0, "site_moments_μB": {"Fe": [2.46, -2.46]}, "list_of_orders": [{"order": "the ground state's order (spins opposed in half of the Fe–Fe pairs at 2.77 Å, all at 3.91 Å and none at 10.05 Å)", "energy_meV_per_magnetic_atom": -209}, {"order": "spins opposed in half of the Fe–Fe pairs at 2.77 Å, all at 3.91 Å and all at 10.05 Å", "energy_meV_per_magnetic_atom": -194}, {"order": "spins opposed in half of the Fe–Fe pairs at 2.77 Å, half at 3.91 Å and none at 10.05 Å", "energy_meV_per_magnetic_atom": -96}, {"order": "spins opposed in all of the Fe–Fe pairs at 2.77 Å, none at 3.91 Å and none at 10.05 Å", "energy_meV_per_magnetic_atom": -80}, {"order": "parallel spins", "energy_meV_per_magnetic_atom": 0}]}, "ground_state": {"method": "r²SCAN+rVV10", "program": "dft", "energy_above_hull_meV_per_atom": 130}, "notes_on_the_results": {"notes": ["By their coarse meshes of k-points, the list's energies can be several meV off.", "Spins are opposed in half of the Fe–Fe pairs at 2.77 Å and in all at 3.91 Å. The spins form alternating (110) layers, 2.8 Å apart.", "This is the lowest state found from 23 collinear starts. The list's distances and energies, per Fe, are from rougher runs with fewer k-points, on one structure close to the final one. With the two compared states relaxed and with the full k-points, this state lies 152 meV per Fe below parallel spins. The list leaves out further states, from +29 up.", "In its magnetic order, a distortion strains the crystal by up to 1.2%, which is averaged out in the structure that is given."]}}